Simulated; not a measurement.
{"formula": "Cs2SiB4S9", "space_group": "C2", "property": "relaxed structure and formation energy", "method": {"name": "r²SCAN+rVV10", "program": "dft"}, "notes": ["A learned potential took the relaxation's first steps, and DFT finished it. No distortion of lower symmetry was looked for, except any that an order of spins or orbitals brings, so the crystal may be unstable against one.", "The hull is built from a list of measured and predicted phases of these elements, in the same method. Most of those were relaxed by a learned potential and then loosely by DFT, which in a few left the potential's cell as it was.", "A label such as Cs1 counts that element's sites, in the structure's order.", "Our list of phases has no other structure of this formula, so none was compared.", "The gap in r²SCAN+rVV10 is typically 20 to 30% too narrow, by our tests."], "structure": {"cell": {"a": 10.95, "b": 12.652, "c": 8.09, "beta": 135.71}, "sites": [["Cs", "2a", 0, 0, 0], ["Cs", "2b", 0, 0.2618, 0.5], ["Si", "2a", 0, 0.4936, 0], ["B", "4c", 0.0674, 0.6492, 0.3944], ["B", "4c", 0.2298, 0.7922, 0.8211], ["S", "2b", 0, 0.5568, 0.5], ["S", "4c", 0.1216, 0.7275, 0.8868], ["S", "4c", 0.162, 0.4088, 0.9873], ["S", "4c", 0.185, 0.5733, 0.3318], ["S", "4c", 0.247, 0.7542, 0.6257]], "relaxed_in": "r²SCAN+rVV10", "before_relaxation": {"source": "a guess, made by putting other elements into another crystal's structure, and relaxing or resizing it with learned potentials", "space_group": "C2", "cell": {"a": 11.344, "b": 12.355, "c": 8.147, "beta": 134.11}, "sites": [["Cs", "2a", 0, 0, 0], ["Cs", "2b", 0, 0.2482, 0.5], ["Si", "2a", 0, 0.4917, 0], ["B", "4c", 0.062, 0.6519, 0.3898], ["B", "4c", 0.228, 0.7938, 0.8179], ["S", "2b", 0, 0.5577, 0.5], ["S", "4c", 0.118, 0.7322, 0.8792], ["S", "4c", 0.1506, 0.4045, 0.9753], ["S", "4c", 0.1712, 0.5739, 0.3202], ["S", "4c", 0.2351, 0.7572, 0.6128]]}}, "values": {"formation_energy_eV_per_atom": -0.854, "energy_above_hull_meV_per_atom": 0, "cohesive_energy_eV_per_atom": 4.56, "band_gap_eV": 2.63, "gap_is_direct": false, "least_direct_gap_eV": 2.8, "density_g_per_cm3": 2.66, "volume_Å3_per_atom": 24.46, "magnetic_order": "none", "dimensions_of_bonding": 3, "is_polar": true, "nearest_neighbours_Å": {"B–S": 1.79, "Si–S": 2.13, "Cs–S": 3.48}, "neighbours": {"Cs1": "10 S at 3.81 to 4.03 Å [2 more S at 4.57 Å]", "Cs2": "9 S at 3.48 to 3.73 Å", "Si": "4 S (2 at 2.13 and 2 at 2.14 Å) [SiS₄ tetrahedron, angles 103 to 124°]", "B1": "4 S at 1.88 to 1.97 Å", "B2": "3 S (1 at 1.79, 1 at 1.80 and 1 at 1.83 Å)", "S1": "2 B at 1.88 Å (103° apart) and 3 Cs (1 at 3.73 and 2 at 3.89 Å)", "S2": "2 B at 1.80 and 1.92 Å (105° apart) and 2 Cs at 3.54 and 4.03 Å", "S3 and S4": "1 B at 1.83 to 1.94 Å, 1 Si at 2.13 to 2.14 Å (B–S–Si 111 to 115°) and 2 Cs at 3.48 to 3.91 Å", "S5": "2 B at 1.79 and 1.97 Å (111° apart) and 2 Cs at 3.57 and 3.90 Å"}, "shortest_distances_of_other_pairs_Å": {"Cs–B": 3.98}, "lowest_mixture_of_other_formulas": [{"formula": "CsB3S5", "space_group": "P2_12_12_1", "share_of_atoms": 0.75, "formation_energy_eV_per_atom": -0.771, "structure_is_by_analogy": true}, {"formula": "Cs2Si2S5", "space_group": "C2/c", "share_of_atoms": 0.188, "formation_energy_eV_per_atom": -1.208, "structure_is_by_analogy": true}, {"formula": "SiS2", "space_group": "P2_1/c", "share_of_atoms": 0.062, "formation_energy_eV_per_atom": -0.753, "structure_is_from": "the Materials Project"}], "energy_above_that_mixture_meV_per_atom": -3}, "notes_on_the_results": {"notes": ["Through its 4 S, Si shares corners with 4 B. Through its 4 S, B1 shares corners with 1 Si and 3 B (B–S–B 103 to 111°). Through its 3 S, B2 shares corners with 1 Si and 2 B (B–S–B 105 to 111°). That count leaves out Cs.", "The formation energy is relative to bcc Cs, diamond Si, α-rhombohedral B and orthorhombic S₈.", "The SiS₂ in the mixture lies 7 meV per atom below a measured form, which is in space group Ibam (COD 1010272).", "No moments survive from a start with parallel spins.", "The band gap is indirect, from Γ to the zone-boundary point k = (0, 0, 0.5). The least direct gap lies at the zone-boundary point k = (0, 1, 0). Here k is in the reciprocal axes of the conventional cell."], "on_the_method": {"known_error": "On compounds with a large volume per atom in our tests, it missed measured formation enthalpies by 0.06 eV per atom and volumes by 1.7% on average. Its competing phases and elements may have used any of our builds. Put on one zero, their energies agreed within 0.13 meV per atom in nine of ten, but about one magnetic run in fifty ended in another state."}}, "run_times": {"relaxation_and_ground_state": ["The learned potential PET-MAD, first guess at the structure, which DFT may not use (16 atoms): 12 s on 4 vCPUs (AMD EPYC).", "r²SCAN+rVV10 single point, 2 runs (16 atoms): 9 s (3×3×3 k-mesh, spin-polarised) and 12 s (5×5×5 k-mesh) on 16 vCPUs (AMD EPYC).", "r²SCAN+rVV10 relaxation (16 atoms, 3×3×3 k-mesh, 7 steps): 12 s on 16 vCPUs (AMD EPYC).", "r²SCAN+rVV10 single point with band energies, 3 runs (16 atoms, 3×3×3 k-mesh): from 9 s (bands at 15 k-points) to 14 s (bands at 77 k-points) on 16 vCPUs (AMD EPYC), summing to 34 s.", "Together these used 19 vCPU-minutes."]}}